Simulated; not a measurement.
{"formula": "ZnPtF6", "space_group": "R-3", "property": "point defect", "of": {"defect": "interstitial F"}, "method": {"name": "r²SCAN supercell at one k-point, searched from several starting structures in PBEsol, corrected for its size, and set against HSE06's band edges", "program": "VASP 6.6.1, with our DFT code for the band edges and the permittivity, and pydefect 0.10.1 for the correction", "known_error": "This sort of defect wasn't checked systematically, but donors' levels deeper than 0.1 eV were 0.4 eV from measured ones on average, and anion vacancies' 0.6 eV, and localised holes were up to 0.8 eV too deep; formation energies were 0.5 eV off for Schottky and Frenkel pairs, nearly all in halides, and a like calculation of neutral oxygen vacancies was 0.8 eV off."}, "notes": ["Charges from +1 to −1 were calculated, in a supercell of 64 atoms whose images lie 9.9 Å apart. There, at one k-point, VASP relaxed ten defect structures with PBEsol, and then, with r²SCAN, the best at each charge that the defect held. A relaxation stops, often at its first step in the second functional, once it is predicted to gain under 4 meV more in the first or 8 meV in the second, and that gain is counted. One that runs out of steps may have up to 50 meV left. The size correction (after Kumagai and Oba) uses a static permittivity of 5.3 to 6.1 by axis.", "F₂ is taken as no richer than at 1000 K and 1 bar, and all else is at 0 K.", "The remaining notes are on the crystal's structure and ground state.", "In our tests on compounds of Rh, Ir, Pd, Pt or Au with oxygen or a halogen, the gap in r²SCAN was typically 30 to 50% narrower than HSE06's, which may itself be too wide.", "With spin–orbit coupling a gap in r²SCAN is usually too narrow, so it needn't be nearer the real one than the gap without."], "caution": "Some of these results are doubtful; see the notes after them.", "values": {"host_band_gap_eV": 4.36, "stable_charges": [0, -1], "further_charges_may_be_stable": true, "transition_levels": [{"charges": "0/-1", "above_valence_band_eV": 2.46, "below_conduction_band_eV": 1.9, "kind": "hole localised at the defect"}], "formation_energy_with_fermi_level_at_valence_band_top_eV": {"0": 2.22, "-1": 4.68}, "formation_energy_with_fermi_level_in_mid_gap_eV": 2.22, "growth_for_these_energies": {"favours_the_defect": "most", "chemical_potentials_from_elements_at_0_K_eV": {"F": -1.09}, "in_equilibrium_with": ["F₂ gas at 1000 K and 1 bar"]}, "opposite_growth": {"chemical_potentials_from_elements_at_0_K_eV": {"F": -1.97}, "in_equilibrium_with": ["elemental Pt", "solid ZnF₂ from the Materials Project"], "adds_to_formation_energy_eV": 0.88}, "unpaired_electrons": {"0": 1, "-1": 0}, "capture_of_a_carrier": {"charge_before": 0, "captures": "electron", "zero_phonon_line_eV": 1.9, "relaxation_energy_eV": 0.87, "mean_phonon_energy_meV": 49, "huang_rhys_factor": 17.6, "classical_barrier_to_nonradiative_capture_eV": 0.3, "emission_peak_if_radiative_eV": 1.03, "emission_width_at_300_K_eV": 0.57}}, "structure": {"cell": {"a": 4.971, "c": 13.79}, "sites": [["Zn", "3a", 0, 0, 0], ["Pt", "3b", 0, 0, 0.5], ["F", "18f", 0.0084, 0.3556, 0.2488]], "relaxed_in": "r²SCAN", "starting_structure": "a measured one from the Crystallography Open Database"}, "ground_state": {"method": "r²SCAN", "program": "our DFT code", "energy_above_hull_meV_per_atom": 0, "magnetic_order": "none"}, "notes_on_the_results": {"notes": ["Aligned by the mean electrostatic potential, HSE06's valence-band top lies 1.16 eV below r²SCAN's, and its conduction-band bottom 0.57 eV above r²SCAN's, whose gap is 2.62 eV with the supercell's settings. These values leave out spin–orbit coupling, which narrows the ground state's gap by 0.11 eV. Unless it is said below, a deep level stays put while those edges move, so its depth changes by that edge's shift.", "At the level (0/−1) the hole is localised on a single F (one with 1 Zn neighbour). Its energy is taken from the orbital that it empties, in the distorted cell with that orbital filled, since r²SCAN would spread it out, and moves with the valence-band top from r²SCAN to HSE06. It isn't known whether the defect can turn positive, since no starting structure put a second hole into the first one's distortion.", "At a charge of −1, it has 1 Zn at 1.88 Å, and one F atom has moved 1.1 Å away from it. At a charge of 0 the defect has the localised hole. 71% of its orbital is on one F, with 19% on another F nearby. The first F's bond to Zn, of 1.88 Å, lengthens by 0.12 Å.", "At a charge of 0 the defect can capture an electron from the conduction-band bottom, which frees 1.90 eV. The atoms then move, by 2.9 amu^½ Å in mass-weighted distance, and give 0.87 eV to phonons, so the emission peaks at 1.03 eV. Of that relaxation, 0.31 eV is the correction for the cell's size, mostly for the ions' polarisation beyond it. The motion and its forces are only those within the cell. By the forces that set off that motion, the phonons' mean energy is 49 meV, and so the Huang–Rhys factor is 18. That makes the band 0.49 eV wide at half its height in the cold, and 0.57 eV at 300 K. The two states' parabolas cross 0.30 eV up, which is the classical barrier to capture without light. Any error in HSE06's gap passes into these energies. Stiff modes rule the phonons' mean energy, so the Huang–Rhys factor is a lower bound. The electron is taken from its band's edge, though by this method it first traps itself in this crystal, by 1.02 eV, which would lower the zero-phonon line by as much. In our tests in GaN, this method's emission peaks were 0.15 to 0.9 eV too low.", "These further numbers aren't settled. A state at a charge of +1 isn't counted, since this method can't put a further, loosely held hole on the same footing as the trapped first one. If it is counted, then by r²SCAN's own states, at +1, 0 and −1, without the trapped one, (+1/0) lies 0.64 eV above the valence-band top.", "By this method a hole also traps itself in the perfect crystal, by 0.64 eV, so no more than the rest of its depth binds it to the defect.", "Only a few of its possible places were calculated, so a lower one may have been missed. Only the nearest neighbours are listed, so longer bonds may be left out. In such a compound of Pt, HSE06's gap may be too wide as well as too narrow, and the levels' depths err with it. The edges' error also passes into the formation energies of charged states, and of those with a shallow or localised carrier."]}, "run_times": {"this_property": ["Our DFT code, r²SCAN single point (8 atoms, 98 k-points): 3 s on 4 vCPUs (Intel Xeon).", "Our DFT code, HSE06 single point with band energies (8 atoms, 98 k-points, bands at 1 k-point): 16 s on 16 vCPUs (Intel Xeon).", "Our DFT code, r²SCAN single point with band energies (8 atoms, 6×6×6 k-mesh, bands at 4 k-points): 5 s on 4 vCPUs (Intel Xeon).", "Our DFT code, r²SCAN DFPT Γ-point phonons, permittivity and Born charges with their ground state (8 atoms, 196 k-points): 1.9 min on 16 vCPUs (Intel Xeon).", "pydefect, finite-size charge corrections, 17 runs: 2 to 3 s each on 4 vCPUs (AMD EPYC), summing to 39 s.", "Its runs, timed or not, include those on the perfect crystal, and any on an element, but not those behind its hull of competing phases."]}}